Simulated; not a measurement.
{"formula": "Sc3Se2S2", "space_group": "C2/m", "property": "Raman spectrum", "method": {"name": "harmonic modes at Γ, from force constants by perturbation theory in r²SCAN", "program": "The DFT code, with our own scripts for the modes and their symmetries", "known_error": "In our tests on 8 metals, half of 23 measured Raman lines were met within 2.1%, but three were 13 to 15% off."}, "notes": ["Only a few kinds of bond are examined in naming a mode's motion, so it may also stretch others.", "The lines' areas aren't calculated.", "The k-points can move a metal's low modes far: in our tests a denser mesh raised one by half in one metal, and made a large imaginary one real in another."], "caution": "Some of these results are doubtful; see the notes after them.", "values": {"lines_allowed_by_symmetry": 9, "strongest_line_cm-1": null, "strongest_line_percent_of_area": null, "strongest_line_efficiency_1e-9_per_cm_per_sr": null, "total_efficiency_1e-9_per_cm_per_sr": null, "lines": [{"frequency_cm-1": 104, "symmetry": "Bg", "kinetic_energy_and_motion": "Se 81%, Sc 18%"}, {"frequency_cm-1": 116, "symmetry": "Ag", "kinetic_energy_and_motion": "Se 71%, Sc 27%"}, {"frequency_cm-1": 169, "symmetry": "Ag", "kinetic_energy_and_motion": "Sc 56%, S 25%, Se 19%"}, {"frequency_cm-1": 194, "symmetry": "Bg", "kinetic_energy_and_motion": "Sc 70%, Se 19%; stretches Sc–Se"}, {"frequency_cm-1": 194, "symmetry": "Ag", "kinetic_energy_and_motion": "Se 83%; stretches Sc–Se"}, {"frequency_cm-1": 244, "symmetry": "Ag", "kinetic_energy_and_motion": "S 56%, Sc 29%, Se 15%"}, {"frequency_cm-1": 266, "symmetry": "Ag", "kinetic_energy_and_motion": "Sc 70%, S 20%; stretches Sc–Se"}, {"frequency_cm-1": 278, "symmetry": "Bg", "kinetic_energy_and_motion": "S 87%; stretches Sc–S"}, {"frequency_cm-1": 315, "symmetry": "Ag", "kinetic_energy_and_motion": "S 85%; stretches Sc–S"}], "optical_modes_by_where_symmetry_allows_them": {"Raman": "6Ag + 3Bg", "infrared": "3Au + 6Bu"}}, "structure": {"cell": {"a": 12.345, "b": 3.723, "c": 6.575, "beta": 99.48}, "sites": [["Sc", "2a", 0, 0, 0], ["Sc", "4i", 0.2448, 0, 0.7498], ["Se", "4i", 0.1234, 0, 0.3737], ["S", "4i", 0.3726, 0, 0.1114]], "relaxed_in": "r²SCAN", "starting_structure": "a calculated one from the Alexandria database"}, "ground_state": {"method": "r²SCAN", "program": "dft", "energy_above_hull_meV_per_atom": 3, "magnetic_order": "none"}, "notes_on_the_results": {"notes": ["In r²SCAN the crystal has no gap, so any laser would be in resonance.", "A separate calculation of its harmonic spectrum, by frozen waves, found no imaginary mode at its own wavevectors."]}, "run_times": {"this_property": ["r²SCAN DFPT Γ-point phonons with their ground state (7 atoms, 640 k-points): 8.5 min on 16 vCPUs (AMD EPYC)."]}}